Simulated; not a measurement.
{"formula": "Sc2AgSn4", "space_group": "I4/mmm", "property": "Mössbauer parameters", "of": {"nucleus": "119Sn"}, "method": {"name": "r²SCAN", "program": "dft", "known_error": "In our tests its isomer shifts missed 27 measured ones by 0.12 mm/s on average, and its splittings were typically a quarter off, and too large for tin(II)."}, "notes": ["The parameters are for atoms at rest. Velocities are for the γ ray of 23.87 keV. The splitting has the sign of eQVzz, for the excited level's tabulated quadrupole moment Q of −132 mb (Stone, IAEA, INDC(NDS)-0833, 2021).", "The isomer shift is against CaSnO₃ or SnO₂, from the density at the nucleus by a straight line that is fitted to the measured shifts of 27 sites. How well it ranks similar crystals hasn't been tested.", "Spin–orbit coupling is left out, which can move the gradients at and beside Sn. In our tests it moved some heavy elements' by next to nothing, and Bi's in Bi₂Se₃ by over half.", "Where the asymmetry is near 1, the signs and Vzz's axis say little.", "The remaining notes are on the crystal's structure and ground state.", "r²SCAN puts grey tin, the reference for Sn, about 0.1 eV per atom too far below white tin, the metal (against the real difference in Mehl et al., arXiv:2010.07168). So a metal's formation energy can be about 0.1 eV too high for each Sn atom, as our fit to measured intermetallics also finds, with a wide scatter. That changes its energy above the hull only where elemental Sn is a competing phase."], "structure": {"cell": {"a": 6.256, "c": 8.556}, "sites": [["Sc", "4c", 0, 0.5, 0], ["Ag", "2a", 0, 0, 0], ["Sn", "8f", 0.25, 0.25, 0.25]], "relaxed_in": "r²SCAN", "starting_structure": "a calculated one from the Alexandria database"}, "values": {"sites": {"Sn": {"isomer_shift_mm_per_s": 2.15, "quadrupole_splitting_mm_per_s": -1.75, "Vzz_1e21_V_per_m2": 18.6, "asymmetry": 0.94, "Vzz_axis": "at 38° to its shortest bond (to Ag)"}}}, "ground_state": {"method": "r²SCAN", "program": "dft", "energy_above_hull_meV_per_atom": 83, "magnetic_order": "none"}, "notes_on_the_results": {"notes": ["By Löwdin's projections, Sn's valence shell holds 1.49 s and 2.92 p electrons, of which the p orbital along the axis of Vzz holds 0.81 electrons, and the two across it 1.05 each on average. These counts move charge from anions to cations, so they compare only between sites with like neighbours, and to about 0.03 electron. In our tests such counts followed large changes of a gradient, but not always those of about 10%. In a few test crystals an s electron was worth about +3.6 mm/s of shift, and a p electron −0.4."]}, "run_times": {"this_property": ["r²SCAN single point with electric field gradients (7 atoms, 13×13×13 k-mesh): 6 s on 16 vCPUs (AMD EPYC).", "r²SCAN single point with electric field gradients (7 atoms, 1,152 k-points): 18 s on 4 vCPUs (AMD EPYC).", "r²SCAN single point (7 atoms, 8×8×8 k-mesh): 15 s on 4 vCPUs (AMD EPYC).", "Together these used 3.8 vCPU-minutes."]}}